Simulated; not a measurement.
{"material": "Ni(111) on ZrO₂(111) (baddeleyite structure)", "family": "metal films on oxides and halides", "design": {"metal": "Ni(111)", "substrate": "ZrO2(111)"}, "interface": "Ni(111) on ZrO₂(111) (baddeleyite structure)", "metal_structure": "fcc", "model": "A clean film on a clean face, at 0 K. It is strained to a common cell with at least six of its atoms to a layer, and never to a smaller one or a multiple of that, even where the two lattices match, so it usually meets the face at many different sites. The work of adhesion is the work to part them, or twice the metal's surface energy if that is less. The contact angle follows from it by the Young–Dupré equation.", "method": "r²SCAN+rVV10 with PAW at 450 eV, in the DFT code. The learned potential PET-MAD searched for the face's reconstruction and the film's placing, and DFT relaxed the lowest that it found, with the ceramic's lower half held and the film's outer layers rigid. There is no dipole correction. Each material's crystal and surface energy, and an insulator's band edges, were calculated once beforehand, and aren't among this design's timed runs.", "check_against_measurements": {"summary": "The work of adhesion was compared with published wetting, mostly read at second hand (Harding 1970, Ogino 1973, Li 1992, Gladkikh 2015, and others). Nearly all is of liquid drops, whose works were divided by 0.78, the median ratio of the liquids' measured tensions to the calculated surface energies. On 46 pairs, changes were 0.73 J/m² off, against 0.84 for predicting none, but changes of substrate alone were no better than predicting none, and Fe, Co and Ni on silica came out about 1 J/m² too low. So the least change is supported only for a change of metal. A single contact angle, fitted to all pairs, does better, at 0.60. Pairs that reacted in the laboratory were left out, though some are allowed here, such as Ti on MgO. The angle was not scored, and the height and the barrier are unchecked. Three pairs that were found later, on Y₂O₃ and BaTiO₃, were missed by 0.4 to 0.6 J/m², and leave those figures nearly as they are. Only 16 of the listed crystals were compared, so the rest are unchecked, as are films of Sb, Bi and compounds.", "properties": {"work of adhesion": {"bar": "missed, with an error in a change of 0.73 J/m² where at most 0.45 was allowed, and 73% of signs right where 80% were needed", "least_change_taken_as_resolved": "0.8 J/m²"}}, "failed": {"a work of adhesion's change between two substrates": "an error in a change of 0.68 J/m², against a bar of 0.45 and 0.60 for predicting no change"}}, "known_limit": "The work to part is the strained film's, while the metal's surface energy is the unstrained one. The contact angle, the cap on the work of adhesion and any interface energy therefore mix the two, and may be biased where the strain changes the film's area by over 5%, as it does in this cell. The size of that bias wasn't calculated.", "warnings": ["The pair was screened for reactions by a potential with no spin, which can miss this metal's."], "work_of_adhesion_J_per_m2": 1.39, "work_to_part_J_per_m2": 1.39, "work_to_part_before_sides_relax_J_per_m2": 1.84, "work_to_part_by_PET_MAD_J_per_m2": 1.06, "contact_angle_degrees": 116, "metal_surface_energy_J_per_m2": 2.47, "ceramic_surface_energy_mean_of_both_faces_J_per_m2": 1.57, "first_layer_above_highest_ceramic_atom_angstrom": 1.57, "first_layer_to_nearest_ceramic_atom": {"Ni–O": {"least_angstrom": 1.91, "mean_angstrom": 2.4}, "Ni–Zr": {"least_angstrom": 2.77, "mean_angstrom": 3.11}}, "in_the_top_angstrom_of_a_cell_of_the_bare_face": "4 O and 1 Zr", "area_angstrom2": 98.8, "film_principal_strains": [0.0171, -0.0662], "angle_as_laid_between_film_shortest_in_plane_bond_and_face_shortest_repeat_degrees": 25.8, "k_mesh": [3, 2, 1], "electron_barrier_with_HSE06_edges_eV": 1.53, "ceramic_HSE06_gap_on_its_mesh_eV": 5.23, "barrier_range_over_the_middle_atoms_eV": 0.86, "barrier_definition": "The bulk's HSE06 conduction edge, lined up on the electrostatic potential at the slab's middle atoms, less the slab's r²SCAN+rVV10 Fermi level. The range is the span of those atoms' line-ups. That span is between single sites of a thin, relaxed slab, and isn't the mean's error. In 173 test designs the innermost atoms alone moved the mean by at most about 0.25 eV.", "bulk_HSE06_and_r2SCAN_edges_seconds_on_16_CPUs": 103, "crystals": ["ZrO₂ is indexed in P21/c, with a = 5.131 Å, b = 5.232 Å, c = 5.290 Å, β = 99.2°, as DFT relaxed it."], "structure_relaxed_by_PET_MAD": {"cell_angstrom": [[4.184, 6.743, 0.0], [-10.472, 6.743, 0.0], [0.0, 0.0, 26.528]], "elements": ["O", "O", "O", "O", "O", "O", "O", "O", "Zr", "Zr", "Zr", "Zr", "Zr", "Zr", "Zr", "Zr", "O", "O", "O", "O", "O", "O", "O", "O", "O", "O", "O", "O", "O", "O", "O", "O", "Zr", "Zr", "Zr", "Zr", "Zr", "Zr", "Zr", "Zr", "O", "O", "O", "O", "O", "O", "O", "O", "O", "O", "O", "O", "O", "O", "O", "O", "Zr", "Zr", "Zr", "Zr", "Zr", "Zr", "Zr", "Zr", "O", "O", "O", "O", "O", "O", "O", "O", "Ni", "Ni", "Ni", "Ni", "Ni", "Ni", "Ni", "Ni", "Ni", "Ni", "Ni", "Ni", "Ni", "Ni", "Ni", "Ni", "Ni", "Ni", "Ni", "Ni", "Ni", "Ni", "Ni", "Ni", "Ni", "Ni", "Ni", "Ni", "Ni", "Ni", "Ni", "Ni", "Ni", "Ni", "Ni", "Ni", "Ni", "Ni", "Ni", "Ni", "Ni", "Ni", "Ni", "Ni", "Ni", "Ni", "Ni", "Ni", "Ni", "Ni", "Ni", "Ni", "Ni", "Ni", "Ni", "Ni", "Ni", "Ni", "Ni", "Ni", "Ni", "Ni", "Ni", "Ni", "Ni", "Ni", "Ni", "Ni", "Ni", "Ni", "Ni", "Ni", "Ni", "Ni", "Ni", "Ni", "Ni", "Ni", "Ni", "Ni"], "positions_angstrom": [[-7.151, 10.31, 5.5], [-4.007, 3.567, 5.5], [-1.075, 2.902, 5.769], [-4.219, 9.646, 5.769], [1.007, 5.459, 5.839], [-6.321, 5.459, 5.839], [-2.502, 6.27, 6.024], [-5.646, 13.013, 6.024], [2.987, 5.273, 6.437], [-4.341, 5.273, 6.437], [-0.751, 4.881, 6.503], [-3.895, 11.625, 6.503], [-6.126, 9.055, 6.693], [-2.982, 2.312, 6.693], [0.361, 1.599, 6.773], [-2.783, 8.342, 6.773], [-4.689, 7.441, 7.093], [2.639, 7.441, 7.093], [-8.041, 8.318, 7.156], [-0.713, 8.318, 7.156], [-5.846, 10.86, 7.619], [-2.702, 4.116, 7.619], [0.308, 3.471, 7.751], [-2.835, 10.215, 7.751], [-0.534, 5.826, 8.326], [-7.862, 5.826, 8.326], [2.45, 5.175, 8.499], [-4.878, 5.175, 8.499], [0.43, 0.945, 8.73], [-2.714, 7.689, 8.73], [-6.108, 8.602, 8.908], [1.22, 8.602, 8.908], [-8.02, 7.625, 9.282], [-0.692, 7.625, 9.282], [-4.595, 7.146, 9.359], [2.733, 7.146, 9.359], [0.571, 4.445, 9.516], [-6.757, 4.445, 9.516], [-6.425, 10.717, 9.639], [-3.307, 3.96, 9.623], [-8.312, 9.763, 10.01], [-1.004, 9.726, 9.991], [-1.319, 3.909, 10.196], [-4.425, 10.693, 10.225], [0.878, 6.384, 10.367], [-6.444, 6.405, 10.378], [-6.589, 12.519, 10.556], [-3.53, 5.755, 10.574], [-4.227, 8.168, 11.138], [-1.231, 1.329, 11.216], [-8.576, 7.532, 11.34], [-1.235, 7.486, 11.329], [-6.396, 9.967, 11.751], [-3.296, 3.276, 11.729], [0.602, 4.119, 11.763], [-2.416, 10.906, 11.828], [-1.281, 3.171, 12.216], [-4.362, 9.934, 12.234], [-8.317, 9.466, 12.216], [-0.968, 9.39, 12.2], [-3.166, 6.725, 12.342], [4.13, 6.692, 12.403], [0.315, 6.188, 12.411], [-7.008, 6.27, 12.413], [-1.598, 5.328, 12.807], [-4.663, 12.043, 12.758], [2.321, 5.829, 12.869], [-5.037, 6.37, 13.111], [0.276, 1.929, 13.058], [-2.768, 8.643, 13.128], [-7.358, 8.038, 13.466], [0.193, 7.98, 13.435], [-0.139, 13.744, 14.861], [-2.16, 10.468, 15.003], [-4.267, 9.473, 15.045], [-2.136, 15.197, 14.977], [-2.176, 12.761, 15.125], [-4.282, 11.803, 14.665], [-6.335, 10.805, 15.011], [-4.231, 16.59, 15.092], [-4.218, 14.162, 15.015], [-6.324, 13.158, 15.103], [-8.375, 12.163, 14.704], [-6.29, 17.898, 15.018], [-6.301, 15.536, 14.901], [-8.38, 14.518, 15.053], [-10.519, 13.531, 15.044], [2.111, 12.401, 14.71], [-8.399, 16.84, 15.01], [-0.067, 9.14, 14.945], [-2.263, 8.127, 14.922], [-0.024, 11.438, 15.027], [1.287, 13.572, 16.859], [-0.792, 10.218, 16.992], [-2.893, 9.205, 17.039], [-0.797, 14.93, 16.969], [-0.792, 12.572, 17.057], [-2.927, 11.568, 16.995], [-4.994, 10.57, 17.002], [-2.885, 16.294, 17.044], [-2.89, 13.943, 17.066], [-4.959, 12.911, 16.989], [-7.096, 11.914, 17.018], [-4.997, 17.666, 17.027], [-4.998, 15.286, 17.02], [-7.087, 14.289, 17.038], [-9.166, 13.244, 16.992], [-7.102, 19.016, 16.976], [-7.073, 16.628, 16.997], [-9.19, 15.619, 17.031], [-0.838, 7.882, 17.018], [1.304, 11.241, 17.004], [-1.538, 6.647, 19.027], [0.554, 10.019, 19.027], [-1.539, 9.007, 19.027], [-3.633, 7.996, 19.027], [0.553, 12.379, 19.027], [-1.54, 11.367, 19.027], [-3.634, 10.356, 19.027], [-5.727, 9.344, 19.027], [-1.542, 13.728, 19.027], [-3.635, 12.716, 19.027], [-5.728, 11.704, 19.027], [-7.821, 10.693, 19.027], [-3.636, 15.076, 19.027], [-5.729, 14.065, 19.027], [-7.822, 13.053, 19.027], [-9.916, 12.042, 19.027], [-5.73, 16.425, 19.027], [-7.824, 15.413, 19.027], [-9.917, 14.402, 19.027], [-7.825, 17.774, 19.027], [-0.146, 13.615, 21.028], [-2.238, 10.244, 21.028], [-4.331, 9.232, 21.028], [-2.24, 14.964, 21.028], [-2.239, 12.604, 21.028], [-4.332, 11.592, 21.028], [-6.426, 10.581, 21.028], [-4.334, 16.313, 21.028], [-4.333, 13.952, 21.028], [-6.427, 12.941, 21.028], [-8.52, 11.929, 21.028], [-6.429, 17.661, 21.028], [-6.428, 15.301, 21.028], [-8.521, 14.29, 21.028], [-10.614, 13.278, 21.028], [1.949, 12.266, 21.028], [-8.522, 16.65, 21.028], [-0.144, 8.895, 21.028], [-2.237, 7.883, 21.028], [-0.145, 11.255, 21.028]]}, "structure_relaxed_by_DFT": {"cell_angstrom": [[4.184, 6.743, 0.0], [-10.472, 6.743, 0.0], [0.0, 0.0, 26.528]], "elements": ["O", "O", "O", "O", "O", "O", "O", "O", "Zr", "Zr", "Zr", "Zr", "Zr", "Zr", "Zr", "Zr", "O", "O", "O", "O", "O", "O", "O", "O", "O", "O", "O", "O", "O", "O", "O", "O", "Zr", "Zr", "Zr", "Zr", "Zr", "Zr", "Zr", "Zr", "O", "O", "O", "O", "O", "O", "O", "O", "O", "O", "O", "O", "O", "O", "O", "O", "Zr", "Zr", "Zr", "Zr", "Zr", "Zr", "Zr", "Zr", "O", "O", "O", "O", "O", "O", "O", "O", "Ni", "Ni", "Ni", "Ni", "Ni", "Ni", "Ni", "Ni", "Ni", "Ni", "Ni", "Ni", "Ni", "Ni", "Ni", "Ni", "Ni", "Ni", "Ni", "Ni", "Ni", "Ni", "Ni", "Ni", "Ni", "Ni", "Ni", "Ni", "Ni", "Ni", "Ni", "Ni", "Ni", "Ni", "Ni", "Ni", "Ni", "Ni", "Ni", "Ni", "Ni", "Ni", "Ni", "Ni", "Ni", "Ni", "Ni", "Ni", "Ni", "Ni", "Ni", "Ni", "Ni", "Ni", "Ni", "Ni", "Ni", "Ni", "Ni", "Ni", "Ni", "Ni", "Ni", "Ni", "Ni", "Ni", "Ni", "Ni", "Ni", "Ni", "Ni", "Ni", "Ni", "Ni", "Ni", "Ni", "Ni", "Ni", "Ni", "Ni"], "positions_angstrom": [[-7.151, 10.31, 5.5], [-4.007, 3.567, 5.5], [-1.075, 2.902, 5.769], [-4.219, 9.646, 5.769], [1.007, 5.459, 5.839], [-6.321, 5.459, 5.839], [-2.502, 6.27, 6.024], [-5.646, 13.013, 6.024], [2.987, 5.273, 6.437], [-4.341, 5.273, 6.437], [-0.751, 4.881, 6.503], [-3.895, 11.625, 6.503], [-6.126, 9.055, 6.693], [-2.982, 2.312, 6.693], [0.361, 1.599, 6.773], [-2.783, 8.342, 6.773], [-4.689, 7.441, 7.093], [2.639, 7.441, 7.093], [-8.041, 8.318, 7.156], [-0.713, 8.318, 7.156], [-5.846, 10.86, 7.619], [-2.702, 4.116, 7.619], [0.308, 3.471, 7.751], [-2.835, 10.215, 7.751], [-0.534, 5.826, 8.326], [-7.862, 5.826, 8.326], [2.45, 5.175, 8.499], [-4.878, 5.175, 8.499], [0.43, 0.945, 8.73], [-2.714, 7.689, 8.73], [-6.108, 8.602, 8.908], [1.22, 8.602, 8.908], [-8.02, 7.625, 9.282], [-0.692, 7.625, 9.282], [-4.595, 7.146, 9.359], [2.733, 7.146, 9.359], [0.571, 4.445, 9.516], [-6.757, 4.445, 9.516], [-6.425, 10.714, 9.65], [-3.304, 3.959, 9.634], [-8.321, 9.753, 10.003], [-1.01, 9.726, 9.985], [-1.318, 3.936, 10.188], [-4.432, 10.707, 10.212], [0.875, 6.392, 10.353], [-6.443, 6.408, 10.368], [-6.622, 12.501, 10.569], [-3.544, 5.746, 10.576], [-4.212, 8.183, 11.107], [-1.197, 1.356, 11.176], [-8.581, 7.51, 11.314], [-1.238, 7.484, 11.306], [-6.398, 9.941, 11.746], [-3.286, 3.223, 11.712], [0.616, 4.131, 11.762], [-2.424, 10.901, 11.808], [-1.271, 3.18, 12.211], [-4.361, 9.932, 12.227], [-8.323, 9.436, 12.204], [-0.971, 9.384, 12.198], [-3.178, 6.73, 12.341], [4.124, 6.693, 12.406], [0.288, 6.198, 12.384], [-7.014, 6.265, 12.402], [-1.627, 5.328, 12.775], [-4.676, 12.038, 12.74], [2.271, 5.979, 12.888], [-5.048, 6.41, 13.063], [0.273, 1.929, 13.046], [-2.764, 8.638, 13.109], [-7.403, 8.003, 13.448], [0.119, 7.951, 13.442], [-0.184, 13.754, 14.916], [-2.197, 10.455, 15.061], [-4.316, 9.467, 15.102], [-2.186, 15.185, 15.017], [-2.222, 12.749, 15.176], [-4.327, 11.792, 14.689], [-6.376, 10.801, 15.083], [-4.278, 16.588, 15.146], [-4.262, 14.152, 15.058], [-6.366, 13.151, 15.162], [-8.425, 12.152, 14.724], [-6.338, 17.886, 15.089], [-6.342, 15.517, 14.924], [-8.424, 14.498, 15.126], [-10.573, 13.516, 15.095], [2.056, 12.398, 14.773], [-8.433, 16.835, 15.065], [-0.105, 9.127, 14.996], [-2.303, 8.103, 14.974], [-0.078, 11.433, 15.086], [1.259, 13.599, 16.93], [-0.821, 10.236, 17.036], [-2.925, 9.232, 17.086], [-0.825, 14.954, 17.023], [-0.821, 12.596, 17.108], [-2.951, 11.593, 17.05], [-5.024, 10.588, 17.062], [-2.92, 16.316, 17.095], [-2.913, 13.961, 17.11], [-4.994, 12.937, 17.035], [-7.123, 11.936, 17.057], [-5.021, 17.684, 17.082], [-5.02, 15.308, 17.066], [-7.118, 14.313, 17.085], [-9.196, 13.274, 17.06], [-7.121, 19.031, 17.028], [-7.105, 16.655, 17.046], [-9.216, 15.643, 17.081], [-0.859, 7.902, 17.068], [1.271, 11.264, 17.055], [-1.551, 6.698, 19.086], [0.541, 10.07, 19.086], [-1.552, 9.058, 19.086], [-3.645, 8.047, 19.086], [0.54, 12.43, 19.086], [-1.553, 11.418, 19.086], [-3.646, 10.407, 19.086], [-5.74, 9.395, 19.086], [-1.554, 13.779, 19.086], [-3.647, 12.767, 19.086], [-5.741, 11.756, 19.086], [-7.834, 10.744, 19.086], [-3.648, 15.127, 19.086], [-5.742, 14.116, 19.086], [-7.835, 13.104, 19.086], [-9.928, 12.093, 19.086], [-5.743, 16.476, 19.086], [-7.836, 15.464, 19.086], [-9.929, 14.453, 19.086], [-7.837, 17.825, 19.086], [-0.158, 13.666, 21.088], [-2.25, 10.295, 21.088], [-4.344, 9.283, 21.088], [-2.253, 15.015, 21.088], [-2.252, 12.655, 21.088], [-4.345, 11.643, 21.088], [-6.438, 10.632, 21.088], [-4.347, 16.364, 21.088], [-4.346, 14.004, 21.088], [-6.439, 12.992, 21.088], [-8.532, 11.98, 21.088], [-6.441, 17.712, 21.088], [-6.44, 15.352, 21.088], [-8.534, 14.341, 21.088], [-10.627, 13.329, 21.088], [1.936, 12.318, 21.088], [-8.535, 16.701, 21.088], [-0.156, 8.946, 21.088], [-2.249, 7.934, 21.088], [-0.157, 11.306, 21.088]]}, "run_times": ["search of a film's placings with PET-MAD (152 atoms): 265 s on 16 vCPUs (AMD EPYC).", "r²SCAN+rVV10 relaxation of a slab (152 atoms): 688 s on 60 vCPUs (AMD EPYC).", "r²SCAN+rVV10 relaxation of a slab, 4 runs (72 to 80 atoms): 51 to 968 s each on 16 vCPUs (AMD EPYC, Intel Xeon).", "r²SCAN+rVV10 levels of a slab (152 atoms): 153 s on 60 vCPUs (AMD EPYC)."]}